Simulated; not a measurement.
{"series": "Core levels of the products of the adsorption of the compounds SiX4 on bare Ru(0001)", "what_changes": "the ligands", "about": "These values are gathered from the members' own records, and the series may have further members that aren't given here. A pair of members is compared in the methods that have both. The methods disagree on it if two put it in opposite orders, each by more than any stated margin, and it's otherwise too close to tell if one is within that margin. Signs are counted likewise. A percentage is null where the mean size is within the margin. Agreement between methods doesn't show that they're right.", "quantities": [{"quantity": "Si 2p3/2 binding energy from the Fermi level, in eV", "methods_and_checks": ["Plane-wave PAW DFT in VASP 6.6.1, as the difference of total energies with and without a core hole, corrected on a surface for the hole's periodic images. Each functional takes the same structure, which r²SCAN+rVV10 in our DFT code relaxed, mostly from a learned potential's proposal. Each element's binding energies are tied to one measured line, so the functionals' agreement on their size shows little, and it's their changes between members that test them. The runs have a frozen core, and on our test molecules r²SCAN's 2p shifts of Al, Si, P and S were on average 6 to 7% larger than all-electron PySCF's, by up to 0.6 eV, and some metals' were off by as large a share or more. A small shift whose initial- and final-state parts nearly cancel can be off by a larger one. A member with unlike atoms of an element gives the sort that its note names. Unless the quantity names an element, that atom can be of another element from one member to the next, as the one that binds comes first. Outside metals each face has its own zero, its vacuum level, so a change of binding energy between faces includes that of their potentials, and spectra wouldn't show it as it stands. Members can differ in their site and coverage, and their own records have the known errors."], "members": [{"member": "SiH4", "note": "2p3/2 of Si in SiH, bonded to H, and to 3 Ru of the surface; its sort is unchecked against measurements", "r²SCAN": 99.18, "RPBE": 99.24, "PBEsol": 99.32}, {"member": "SiCl4", "note": "2p3/2 of Si in Cl3Si, bonded to 3 Cl, and to 2 Ru of the surface; its sort is unchecked against measurements", "r²SCAN": 101.39, "RPBE": 101.32, "PBEsol": 101.34}, {"member": "SiBr4", "note": "2p3/2 of Si in BrSi, bonded to Br, and to 3 Ru of the surface; its sort is unchecked against measurements", "r²SCAN": 99.25, "RPBE": 99.3, "PBEsol": 99.43}, {"member": "SiI4", "note": "2p3/2 of Si, bonded to 3 Ru of the surface; its sort is unchecked against measurements", "r²SCAN": 98.46, "RPBE": 98.58, "PBEsol": 98.76}], "agreement": {"margin": 0.1, "all methods": {"on_each_member's_sign": {"agree": 4, "disagree": 0}, "on_each_pair's_order": {"agree": 5, "disagree": 0, "too_close_to_tell": 1}}, "RPBE against r²SCAN": {"on_each_member's_sign": {"agree": 4, "disagree": 0}, "on_each_pair's_order": {"agree": 5, "disagree": 0, "too_close_to_tell": 1}, "mean_difference": 0.04, "mean_absolute_difference_as_percent_of_the_mean_size": 0.1, "mean_absolute_difference_in_changes_between_members_as_percent_of_their_mean_size": 6.5}, "PBEsol against r²SCAN": {"on_each_member's_sign": {"agree": 4, "disagree": 0}, "on_each_pair's_order": {"agree": 5, "disagree": 0, "too_close_to_tell": 1}, "mean_difference": 0.143, "mean_absolute_difference_as_percent_of_the_mean_size": 0.2, "mean_absolute_difference_in_changes_between_members_as_percent_of_their_mean_size": 12.3}}}, {"quantity": "shift of the named atom's line from the free molecule's, in eV", "methods_and_checks": ["Plane-wave PAW DFT in VASP 6.6.1, as the difference of total energies with and without a core hole, corrected on a surface for the hole's periodic images. Each functional takes the same structure, which r²SCAN+rVV10 in our DFT code relaxed, mostly from a learned potential's proposal. Each element's binding energies are tied to one measured line, so the functionals' agreement on their size shows little, and it's their changes between members that test them. The runs have a frozen core, and on our test molecules r²SCAN's 2p shifts of Al, Si, P and S were on average 6 to 7% larger than all-electron PySCF's, by up to 0.6 eV, and some metals' were off by as large a share or more. A small shift whose initial- and final-state parts nearly cancel can be off by a larger one. A member with unlike atoms of an element gives the sort that its note names. Unless the quantity names an element, that atom can be of another element from one member to the next, as the one that binds comes first. Outside metals each face has its own zero, its vacuum level, so a change of binding energy between faces includes that of their potentials, and spectra wouldn't show it as it stands. Members can differ in their site and coverage, and their own records have the known errors."], "members": [{"member": "SiH4", "note": "2p3/2 of Si in SiH, bonded to H, and to 3 Ru of the surface; counted from free SiH4's Si bonded to 4 H; its sort is unchecked against measurements", "r²SCAN": -2.88, "RPBE": -2.99, "PBEsol": -2.61}, {"member": "SiCl4", "note": "2p3/2 of Si in Cl3Si, bonded to 3 Cl, and to 2 Ru of the surface; counted from free SiCl4's Si bonded to 4 Cl; its sort is unchecked against measurements", "r²SCAN": -3.77, "RPBE": -3.73, "PBEsol": -3.47}, {"member": "SiBr4", "note": "2p3/2 of Si in BrSi, bonded to Br, and to 3 Ru of the surface; counted from free SiBr4's Si bonded to 4 Br; its sort is unchecked against measurements", "r²SCAN": -5.36, "RPBE": -5.16, "PBEsol": -4.87}, {"member": "SiI4", "note": "2p3/2 of Si, bonded to 3 Ru of the surface; counted from free SiI4's Si bonded to 4 I; its sort is unchecked against measurements", "r²SCAN": -5.29, "RPBE": -5.06, "PBEsol": -4.77}], "agreement": {"margin": 0.1, "all methods": {"on_each_member's_sign": {"agree": 4, "disagree": 0}, "on_each_pair's_order": {"agree": 5, "disagree": 0, "too_close_to_tell": 1}}, "RPBE against r²SCAN": {"on_each_member's_sign": {"agree": 4, "disagree": 0}, "on_each_pair's_order": {"agree": 5, "disagree": 0, "too_close_to_tell": 1}, "mean_difference": 0.09, "mean_absolute_difference_as_percent_of_the_mean_size": 3.4, "mean_absolute_difference_in_changes_between_members_as_percent_of_their_mean_size": 13.2}, "PBEsol against r²SCAN": {"on_each_member's_sign": {"agree": 4, "disagree": 0}, "on_each_pair's_order": {"agree": 5, "disagree": 0, "too_close_to_tell": 1}, "mean_difference": 0.395, "mean_absolute_difference_as_percent_of_the_mean_size": 9.1, "mean_absolute_difference_in_changes_between_members_as_percent_of_their_mean_size": 10.5}}}, {"quantity": "shift from the substrate's own line, of a surface atom that the species has changed, in eV", "methods_and_checks": ["Plane-wave PAW DFT in VASP 6.6.1, as the difference of total energies with and without a core hole, corrected on a surface for the hole's periodic images. Each functional takes the same structure, which r²SCAN+rVV10 in our DFT code relaxed, mostly from a learned potential's proposal. Each element's binding energies are tied to one measured line, so the functionals' agreement on their size shows little, and it's their changes between members that test them. The runs have a frozen core, and on our test molecules r²SCAN's 2p shifts of Al, Si, P and S were on average 6 to 7% larger than all-electron PySCF's, by up to 0.6 eV, and some metals' were off by as large a share or more. A small shift whose initial- and final-state parts nearly cancel can be off by a larger one. A member with unlike atoms of an element gives the sort that its note names. Unless the quantity names an element, that atom can be of another element from one member to the next, as the one that binds comes first. Outside metals each face has its own zero, its vacuum level, so a change of binding energy between faces includes that of their potentials, and spectra wouldn't show it as it stands. Members can differ in their site and coverage, and their own records have the known errors."], "members": [{"member": "SiH4", "note": "3d5/2 of surface Ru bonded to H and 9 Ru, and to Si of the species; its sort is unchecked against measurements", "r²SCAN": -0.36, "RPBE": -0.35, "PBEsol": -0.36}, {"member": "SiCl4", "note": "3d5/2 of surface Ru bonded to 9 Ru, and to Si of the species; its sort is unchecked against measurements", "r²SCAN": -0.38, "RPBE": -0.37, "PBEsol": -0.38}, {"member": "SiBr4", "note": "3d5/2 of surface Ru bonded to 9 Ru, and to Si of the species; its sort is unchecked against measurements", "r²SCAN": -0.38, "RPBE": -0.38, "PBEsol": -0.38}, {"member": "SiI4", "note": "3d5/2 of surface Ru bonded to 9 Ru, and to Si of the species; its sort is unchecked against measurements", "r²SCAN": -0.47, "RPBE": -0.45, "PBEsol": -0.45}], "agreement": {"margin": 0.1, "all methods": {"on_each_member's_sign": {"agree": 4, "disagree": 0}, "on_each_pair's_order": {"agree": 0, "disagree": 0, "too_close_to_tell": 6}}, "RPBE against r²SCAN": {"on_each_member's_sign": {"agree": 4, "disagree": 0}, "on_each_pair's_order": {"agree": 0, "disagree": 0, "too_close_to_tell": 6}, "mean_difference": 0.01, "mean_absolute_difference_as_percent_of_the_mean_size": 2.5, "mean_absolute_difference_in_changes_between_members_as_percent_of_their_mean_size": null}, "PBEsol against r²SCAN": {"on_each_member's_sign": {"agree": 4, "disagree": 0}, "on_each_pair's_order": {"agree": 0, "disagree": 0, "too_close_to_tell": 6}, "mean_difference": 0.005, "mean_absolute_difference_as_percent_of_the_mean_size": 1.3, "mean_absolute_difference_in_changes_between_members_as_percent_of_their_mean_size": null}}}]}